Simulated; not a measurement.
{"material": "amorphous SiO₂/largely crystalline HfO₂ with an oxide layer of 50% Cs and 50% Sc", "family": "dipole layers between amorphous silica and largely crystalline hafnia", "design": {"dopant": "Cs", "codopant": "Sc", "share": 50}, "added_cations_1e14_per_cm2": {"Cs": 3.63, "Sc": 3.63}, "method": "Learned potentials made this structure. NEP89 quenched the two films, and PET-MAD relaxed them, and then, with every mass set to 25 u, melted the middle of the stack at 5000 K, held it at 3200 K for 4.5 ps, cooled it to 1400 K in 9 ps and then to 100 K, and relaxed it. r²SCAN at 500 eV (PAW, Γ point, dipole correction) then relaxed it for up to 12 steps, towards 0.12 eV/Å. Atoms tagged 0 stayed where the potentials put them, and those tagged 2 moved as one body. The undoped stacks' and crystalline oxides' values were calculated beforehand in the DFT code, with the same PAW files. A threshold shift is the vacuum step of a blank, which is the same stack with a layer of HfO₂, less this stack's.", "check_against_measurements": "This method missed its check: for six elements, differences between mean shifts were 0.32 V off, where 0.25 was allowed and predicting no change gives 0.44. That supports a large change's direction, and not its size. The other quantities are unchecked. No measured shift was compared for Cs. Measured with Sc alone, in other stacks: −0.05 V for a whole film of its oxide, with fixed charge taken out (Adachi et al., ECS Transactions 11(4), 157, 2007).", "limits": "There is no silicon channel, gate metal or fixed charge, and the layer was put at the interface by hand. The potentials have no explicit long-range electrostatics. PET-MAD's energies favour large dipoles more than r²SCAN's do, so it probably exaggerates differences between layers. The slab's free faces can set its gap. The melt's height is fixed by an assumed volume for each oxide, which the added thickness mostly repeats.", "note": "This is one small glass. Its step scatters from glass to glass by 0.6 to 1.2 V, depending on the layer, so only the mean of many is a prediction. A state's shares are as the DFT code divides it among the atoms, and another division would give other shares.", "zero_of_the_shifts": "The blank only adds HfO₂ to HfO₂, which should shift nothing, yet its vacuum step lies 0.26 ± 0.05 V from that of the stack with no layer, for an unknown cause. So the zero of these shifts is unsure by about that much, and those from the blank were mostly more negative than the measured ones.", "threshold_shift_of_all_cells_V": {"mean": -1.004, "standard_error": 0.094, "cells": 127, "mean_from_the_stack_with_no_layer": -0.738}, "r2SCAN": {"vacuum_step_hafnia_less_silica_eV": -0.597, "slab_gap_eV": 4.172, "highest_filled_state_shares": {"O": 0.96, "Si": 0.01, "Hf": 0.02, "Cs": 0.0, "Sc": 0.01}, "lowest_empty_state_shares": {"O": 0.42, "Si": 0.0, "Hf": 0.56, "Cs": 0.0, "Sc": 0.02}, "threshold_shift_V": -0.574, "largest_force_left_eV_per_angstrom": 0.084, "dopants": {"Cs": {"effective_coordination_number": 8.79, "oxygen_bond_angstrom": 3.289, "share_of_its_oxygens_on_Si": 0.45, "share_of_its_oxygens_on_Hf": 0.64}, "Sc": {"effective_coordination_number": 4.98, "oxygen_bond_angstrom": 2.076, "share_of_its_oxygens_on_Si": 0.53, "share_of_its_oxygens_on_Hf": 0.53}}, "Si_O_Si_bridges": 42, "oxygens_on_one_Si": 12, "O_O_bonds": 0}, "structure_from_the_learned_potentials": {"cell_angstrom": [10.5, 10.5, 29.0], "elements": "O O O O O Si Si O O O O O O O Si O O Si O O O Si Si Si Si O O Si O O O Si O Si O O O O O O O Si O O O Si O Si O O Si Si O O Si O Si O O Si Si O O O Si O Si O O Si O Si Hf Hf Hf Hf Hf O O O O Hf O O Hf O Hf Hf Hf O O O O Hf O Hf O O O O O O O O O O O O O O O Hf Hf O Hf O Hf O O O Hf O Hf O O O O Hf O Hf O Hf Hf Hf O O O O O O O O O Hf O Cs O Sc Cs Cs Sc Cs O O Sc O O O Sc O", "tags": "1110111100111110000111101000101100000110110110000100000100101100011000012121212121222121221112221112222122112112122122121111221111112122122122111111111111111111", "positions_angstrom": [[2.927, 8.176, 12.849], [2.294, 7.736, 10.355], [1.956, 4.488, 9.962], [6.349, 4.383, 5.669], [6.914, 8.923, 9.291], [3.159, 7.187, 11.643], [3.103, 4.282, 11.083], [4.713, 7.173, 11.145], [3.03, 7.819, 6.021], [0.044, 4.913, 8.399], [10.438, 0.455, 9.682], [2.545, 3.189, 15.015], [8.035, 0.498, 10.511], [7.437, 3.113, 12.789], [3.406, 1.279, 10.806], [4.617, 9.996, 6.19], [5.6, 1.878, 5.675], [1.66, 4.864, 8.456], [2.139, 3.711, 7.424], [2.759, 5.595, 12.058], [7.547, 0.603, 13.233], [5.609, 5.905, 10.675], [2.488, 9.034, 9.381], [7.954, 4.515, 5.933], [7.391, 9.495, 13.441], [3.749, 8.804, 8.37], [10.024, 2.492, 7.355], [2.183, 3.877, 5.803], [6.212, 2.616, 10.113], [4.959, 3.397, 7.749], [9.834, 1.786, 12.026], [6.509, 4.34, 13.325], [3.728, 3.622, 5.373], [8.817, 10.15, 6.069], [9.662, 0.844, 5.338], [1.021, 2.878, 5.207], [1.15, 9.013, 8.368], [4.532, 4.684, 10.402], [6.444, 6.407, 9.333], [2.187, 6.271, 7.861], [7.343, 4.997, 14.562], [4.127, 2.784, 14.816], [5.723, 0.973, 8.148], [9.373, 8.626, 9.901], [2.599, 10.38, 10.357], [6.803, 7.678, 8.22], [1.872, 5.429, 5.394], [10.202, 9.527, 8.852], [5.679, 7.827, 7.051], [4.613, 0.73, 11.75], [5.149, 3.364, 6.121], [10.038, 2.383, 5.727], [9.385, 9.998, 7.571], [8.171, 4.303, 7.549], [5.798, 0.552, 6.566], [3.736, 1.935, 9.384], [9.48, 3.697, 8.297], [8.848, 3.365, 5.187], [4.989, 3.724, 13.647], [4.233, 8.568, 6.856], [7.984, 9.323, 10.457], [9.243, 2.921, 9.724], [7.244, 10.468, 6.186], [8.555, 5.945, 5.417], [9.135, 7.288, 6.136], [2.912, 2.72, 11.591], [5.233, 2.311, 8.897], [8.223, 7.359, 7.495], [0.26, 7.228, 6.314], [1.817, 6.752, 6.349], [8.934, 8.699, 5.335], [9.474, 1.464, 10.509], [0.957, 1.395, 23.377], [9.778, 4.963, 18.902], [3.552, 3.145, 22.292], [0.975, 2.463, 16.202], [8.8, 6.645, 22.269], [10.06, 3.241, 17.542], [2.436, 4.894, 21.996], [6.302, 7.101, 19.309], [7.68, 4.896, 21.984], [8.682, 4.281, 16.044], [4.923, 3.149, 23.765], [7.365, 10.139, 23.802], [6.217, 1.393, 23.388], [10.069, 1.006, 15.584], [3.553, 6.647, 22.289], [9.513, 1.469, 19.494], [8.798, 10.145, 22.268], [2.109, 3.143, 23.813], [9.078, 3.32, 20.113], [4.164, 8.944, 17.842], [7.367, 4.383, 17.794], [6.217, 4.895, 23.385], [10.167, 3.145, 23.744], [0.962, 4.892, 23.379], [8.475, 8.954, 17.641], [7.84, 2.403, 15.732], [6.282, 0.263, 16.384], [4.962, 1.401, 21.806], [4.962, 8.395, 21.805], [7.366, 6.645, 23.8], [2.108, 6.645, 23.805], [3.801, 10.32, 20.178], [7.682, 8.394, 21.981], [10.209, 1.398, 21.787], [1.093, 5.558, 19.135], [3.503, 6.739, 20.141], [10.21, 8.399, 21.789], [9.508, 5.775, 17.097], [4.706, 1.309, 18.242], [6.219, 8.392, 23.384], [2.902, 4.808, 19.397], [7.365, 3.146, 23.802], [0.961, 8.396, 23.376], [6.288, 2.893, 19.707], [3.55, 10.148, 22.288], [4.921, 10.148, 23.76], [2.221, 3.38, 17.946], [2.107, 10.146, 23.809], [4.236, 0.006, 16.458], [8.803, 6.55, 19.952], [5.656, 1.011, 19.941], [8.947, 10.103, 20.187], [10.168, 6.646, 23.743], [4.921, 6.647, 23.765], [3.368, 3.033, 20.218], [7.974, 8.414, 19.438], [6.367, 9.662, 19.744], [4.683, 8.358, 19.607], [10.167, 3.574, 14.834], [6.329, 4.884, 19.419], [8.798, 3.146, 22.269], [2.682, 1.648, 18.804], [2.434, 1.397, 21.994], [10.21, 4.893, 21.791], [8.237, 9.197, 14.778], [2.436, 8.399, 21.995], [4.96, 4.9, 21.806], [2.414, 0.977, 16.867], [10.165, 10.151, 23.742], [7.681, 1.394, 21.99], [4.184, 1.156, 14.524], [8.275, 0.042, 16.385], [4.969, 3.058, 16.154], [1.07, 8.509, 18.973], [8.048, 1.196, 18.168], [4.085, 9.747, 13.464], [6.134, 7.233, 16.068], [2.195, 6.338, 15.231], [6.5, 1.621, 11.768], [9.644, 5.611, 11.634], [4.664, 4.98, 18.492], [0.845, 1.0, 19.079], [9.041, 2.0, 13.916], [3.68, 9.118, 15.249], [6.453, 5.4, 12.009], [7.872, 8.797, 11.977], [6.431, 2.404, 17.244], [5.87, 9.032, 13.545]]}, "structure_after_r2SCAN": {"cell_angstrom": [10.5, 10.5, 29.0], "elements": "O O O O O Si Si O O O O O O O Si O O Si O O O Si Si Si Si O O Si O O O Si O Si O O O O O O O Si O O O Si O Si O O Si Si O O Si O Si O O Si Si O O O Si O Si O O Si O Si Hf Hf Hf Hf Hf O O O O Hf O O Hf O Hf Hf Hf O O O O Hf O Hf O O O O O O O O O O O O O O O Hf Hf O Hf O Hf O O O Hf O Hf O O O O Hf O Hf O Hf Hf Hf O O O O O O O O O Hf O Cs O Sc Cs Cs Sc Cs O O Sc O O O Sc O", "tags": "1110111100111110000111101000101100000110110110000100000100101100011000012121212121222121221112221112222122112112122122121111221111112122122122111111111111111111", "positions_angstrom": [[2.89, 8.142, 12.764], [2.266, 7.686, 10.299], [1.935, 4.46, 9.954], [6.349, 4.383, 5.669], [6.903, 8.933, 9.265], [3.143, 7.144, 11.579], [3.105, 4.263, 11.053], [4.688, 7.161, 11.063], [3.03, 7.819, 6.021], [0.044, 4.913, 8.399], [10.446, 0.466, 9.65], [2.452, 3.318, 14.701], [8.035, 0.519, 10.474], [7.465, 3.169, 12.658], [3.369, 1.266, 10.725], [4.617, 9.996, 6.19], [5.6, 1.878, 5.675], [1.66, 4.864, 8.456], [2.139, 3.711, 7.424], [2.767, 5.57, 12.02], [7.548, 0.649, 13.19], [5.58, 5.904, 10.565], [2.475, 9.006, 9.368], [7.954, 4.515, 5.933], [7.324, 9.539, 13.364], [3.749, 8.804, 8.37], [10.024, 2.492, 7.355], [2.183, 3.877, 5.803], [6.151, 2.623, 10.109], [4.959, 3.397, 7.749], [9.891, 1.802, 11.959], [6.503, 4.393, 13.13], [3.728, 3.622, 5.373], [8.817, 10.15, 6.069], [9.662, 0.844, 5.338], [1.021, 2.878, 5.207], [1.15, 9.013, 8.368], [4.497, 4.687, 10.311], [6.416, 6.398, 9.242], [2.187, 6.271, 7.861], [7.27, 5.114, 14.361], [4.031, 2.914, 14.514], [5.723, 0.973, 8.148], [9.363, 8.64, 9.899], [2.567, 10.347, 10.347], [6.803, 7.678, 8.22], [1.872, 5.429, 5.394], [10.202, 9.527, 8.852], [5.679, 7.827, 7.051], [4.604, 0.708, 11.61], [5.149, 3.364, 6.121], [10.038, 2.383, 5.727], [9.385, 9.998, 7.571], [8.171, 4.303, 7.549], [5.798, 0.552, 6.566], [3.681, 1.904, 9.295], [9.48, 3.697, 8.297], [8.848, 3.365, 5.187], [4.965, 3.757, 13.312], [4.233, 8.568, 6.856], [7.97, 9.349, 10.425], [9.214, 2.924, 9.705], [7.244, 10.468, 6.186], [8.555, 5.945, 5.417], [9.135, 7.288, 6.136], [2.901, 2.691, 11.525], [5.199, 2.299, 8.885], [8.223, 7.359, 7.495], [0.26, 7.228, 6.314], [1.817, 6.752, 6.349], [8.934, 8.699, 5.335], [9.471, 1.468, 10.469], [0.856, 1.651, 23.021], [9.708, 5.212, 18.642], [3.451, 3.402, 21.936], [0.944, 2.645, 16.0], [8.699, 6.901, 21.913], [9.92, 3.379, 17.355], [2.335, 5.15, 21.64], [6.218, 7.328, 19.007], [7.58, 5.152, 21.628], [8.616, 4.433, 15.832], [4.822, 3.406, 23.409], [7.264, 10.396, 23.446], [6.116, 1.65, 23.032], [10.001, 1.137, 15.424], [3.452, 6.903, 21.933], [9.403, 1.757, 19.116], [8.697, 10.401, 21.912], [2.008, 3.399, 23.457], [8.946, 3.574, 19.797], [4.08, 9.136, 17.532], [7.259, 4.611, 17.493], [6.116, 5.151, 23.029], [10.066, 3.401, 23.388], [0.861, 5.149, 23.023], [8.427, 9.178, 17.399], [7.777, 2.543, 15.515], [6.171, 0.407, 16.062], [4.861, 1.658, 21.45], [4.862, 8.652, 21.449], [7.265, 6.902, 23.444], [2.007, 6.902, 23.45], [3.688, 10.602, 19.815], [7.581, 8.651, 21.625], [10.108, 1.655, 21.431], [1.032, 5.81, 18.762], [3.409, 6.976, 19.794], [10.109, 8.655, 21.433], [9.476, 5.948, 16.805], [4.647, 1.543, 17.92], [6.118, 8.649, 23.028], [2.826, 5.041, 19.038], [7.264, 3.402, 23.446], [0.86, 8.652, 23.02], [6.178, 3.159, 19.408], [3.45, 10.404, 21.932], [4.82, 10.404, 23.404], [2.11, 3.56, 17.631], [2.006, 10.402, 23.453], [4.144, 0.198, 16.178], [8.727, 6.792, 19.636], [5.624, 1.253, 19.605], [8.862, 10.377, 19.848], [10.067, 6.902, 23.387], [4.82, 6.903, 23.409], [3.275, 3.285, 19.875], [7.886, 8.665, 19.17], [6.273, 9.881, 19.436], [4.608, 8.576, 19.286], [10.116, 3.722, 14.636], [6.233, 5.133, 19.128], [8.698, 3.402, 21.913], [2.618, 1.822, 18.561], [2.333, 1.654, 21.638], [10.109, 5.15, 21.435], [8.164, 9.192, 14.681], [2.336, 8.655, 21.639], [4.859, 5.156, 21.45], [2.342, 1.16, 16.619], [10.064, 10.407, 23.386], [7.58, 1.651, 21.634], [4.104, 1.292, 14.248], [8.142, 0.211, 16.139], [4.874, 3.262, 15.828], [0.962, 8.778, 18.69], [7.8, 1.389, 17.946], [3.966, 9.8, 13.253], [5.893, 7.293, 15.796], [1.794, 6.753, 15.188], [6.44, 1.653, 11.772], [9.711, 5.509, 11.668], [4.585, 5.221, 18.153], [0.749, 1.249, 18.755], [9.048, 2.106, 13.782], [3.44, 9.32, 15.027], [6.498, 5.43, 11.828], [7.813, 8.822, 11.928], [6.321, 2.65, 16.962], [5.78, 9.151, 13.433]]}, "run_times": ["melt and quench of 2 cells with the learned potential PET-MAD, 64 runs (160 atoms): 2,066 to 4,854 s each on 4 vCPUs (AMD EPYC, Intel Xeon).", "r²SCAN relaxation, 127 runs (160 atoms): 124 to 1,353 s each on 16 vCPUs (AMD EPYC, Intel Xeon).", "HSE06 single point, 4 runs (160 atoms): 469 to 1,361 s each on 16 vCPUs (AMD EPYC, Intel Xeon)."]}